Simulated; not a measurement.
{"formula": "LiH2PO4", "space_group": "Pna2_1", "property": "second-order optical susceptibility", "method": {"name": "r²SCAN perturbation theory to third order, for the electrons at low frequency with the ions held", "program": "The DFT code, with our own scripts for the figures over directions", "known_error": "In our tests on 17 crystals with gaps over 1.5 eV in r²SCAN, a main entry was typically 15% from the one measured with infrared light and at worst 3 times it, in NaNO₂, and small entries were far rougher."}, "notes": ["The response has local fields but no excitons, and keeps r²SCAN's own gap, which is about 6.4 eV on its k-mesh, though a mesh can miss the band edges.", "d is half of χ⁽²⁾, in Voigt's notation with x, y and z along a, b and c. Symmetry, and Kleinman's at low frequency, gives the entries that aren't listed, and all change sign in the inverted crystal.", "A powder's d is Kurtz and Perry's root mean square over orientations, which ignores phase matching. The largest d is a size, without its sign.", "Miller's ratio is the powder's d over the cube of the mean linear susceptibility.", "The groups that contain hydrogen are held in one orientation here. In a real crystal such groups often turn or are disordered, which can average their share of the effect away.", "A direction in square brackets is a lattice vector's.", "The remaining notes are on the crystal's structure and ground state.", "The gap in r²SCAN is typically 20 to 30% too narrow, by our tests."], "structure": {"cell": {"a": 6.249, "b": 7.606, "c": 6.862}, "sites": [["Li", "4a", 0.0128, 0.2299, 0], ["H", "4a", -0.0217, 0.1055, 0.5627], ["H", "4a", 0.0452, 0.6415, 0.8859], ["P", "4a", 0.2022, 0.571, 0.1732], ["O", "4a", 0.0667, 0.4087, 0.1936], ["O", "4a", 0.0695, 0.004, 0.5994], ["O", "4a", 0.1154, 0.6951, 0.0057], ["O", "4a", 0.2293, 0.6854, 0.3495]], "relaxed_in": "r²SCAN", "starting_structure": "a measured one from the Crystallography Open Database"}, "values": {"powder_d_pm_per_V": 0.29, "largest_d_with_pump_and_harmonic_polarised_alike_pm_per_V": 0.38, "light_polarised_for_that_d": "along [101]", "d_pm_per_V": {"d33": -0.29, "d31": -0.26, "d32": -0.2}, "refractive_indices_for_light_polarised": {"along a": 1.485, "along b": 1.502, "along c": 1.5}, "miller_ratio_pm_per_V": 0.153}, "ground_state": {"method": "r²SCAN", "program": "dft", "energy_above_hull_meV_per_atom": 0, "magnetic_order": "none"}, "run_times": {"this_property": ["r²SCAN DFPT Raman tensors and χ⁽²⁾ with their ground state (32 atoms, 18 k-points, 36-point k-mesh for the density and further k-points of its own for the field's response): 46 s on 16 vCPUs (AMD EPYC)."]}}